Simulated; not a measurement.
{"series": "Core levels after a step on bare Ru(0001): first TiL₄ dissociates at its bond to L; and in this step the fragment gives L to the face", "what_changes": "the ligand L", "about": "These values are gathered from the members' own records, and the series may have further members that aren't given here. A pair of members is compared in the methods that have both. The methods disagree on it if two put it in opposite orders, each by more than any stated margin, and it's otherwise too close to tell if one is within that margin. Signs are counted likewise. A percentage is null where the mean size is within the margin. Agreement between methods doesn't show that they're right.", "quantities": [{"quantity": "Ti 2p3/2 binding energy from the Fermi level, in eV", "methods_and_checks": ["Plane-wave PAW DFT in VASP 6.6.1, as the difference of total energies with and without a core hole, corrected on a surface for the hole's periodic images. Each functional takes the same structure, which r²SCAN+rVV10 in our DFT code relaxed, mostly from a learned potential's proposal. Each element's binding energies are tied to one measured line, so the functionals' agreement on their size shows little, and it's their changes between members that test them. The runs have a frozen core, and on our test molecules r²SCAN's 2p shifts of Al, Si, P and S were on average 6 to 7% larger than all-electron PySCF's, by up to 0.6 eV, and some metals' were off by as large a share or more. A small shift whose initial- and final-state parts nearly cancel can be off by a larger one. A member with unlike atoms of an element gives the sort that its note names. Unless the quantity names an element, that atom can be of another element from one member to the next, as the one that binds comes first. Outside metals each face has its own zero, its vacuum level, so a change of binding energy between faces includes that of their potentials, and spectra wouldn't show it as it stands. Members can differ in their site and coverage, and their own records have the known errors."], "members": [{"member": "Cl", "note": "2p3/2 of Ti in Cl2Ti, bonded to 2 Cl, and to 4 Ru of the surface; its own record has a doubt; its sort is unchecked against measurements. The runs have no spin, and for such a Ti cases with and without spin compare poorly.", "RPBE": 454.24, "PBEsol": 454.23}, {"member": "NMe₂", "note": "2p3/2 of Ti in C4H12N2Ti, bonded to 2 N, and to 4 Ru of the surface; its own record has a doubt; its sort is unchecked against measurements. The runs have no spin, and for such a Ti cases with and without spin compare poorly.", "RPBE": 454.22, "PBEsol": 454.2}]}, {"quantity": "shift from the substrate's own line, of a surface atom that the species has changed, in eV", "methods_and_checks": ["Plane-wave PAW DFT in VASP 6.6.1, as the difference of total energies with and without a core hole, corrected on a surface for the hole's periodic images. Each functional takes the same structure, which r²SCAN+rVV10 in our DFT code relaxed, mostly from a learned potential's proposal. Each element's binding energies are tied to one measured line, so the functionals' agreement on their size shows little, and it's their changes between members that test them. The runs have a frozen core, and on our test molecules r²SCAN's 2p shifts of Al, Si, P and S were on average 6 to 7% larger than all-electron PySCF's, by up to 0.6 eV, and some metals' were off by as large a share or more. A small shift whose initial- and final-state parts nearly cancel can be off by a larger one. A member with unlike atoms of an element gives the sort that its note names. Unless the quantity names an element, that atom can be of another element from one member to the next, as the one that binds comes first. Outside metals each face has its own zero, its vacuum level, so a change of binding energy between faces includes that of their potentials, and spectra wouldn't show it as it stands. Members can differ in their site and coverage, and their own records have the known errors."], "members": [{"member": "Cl", "note": "3d5/2 of surface Ru bonded to 9 Ru, and to Ti of the species; its sort is unchecked against measurements", "r²SCAN": -0.39, "RPBE": -0.38, "PBEsol": -0.37}, {"member": "NMe₂", "note": "3d5/2 of surface Ru bonded to 9 Ru, and to N of the species; its sort is unchecked against measurements", "r²SCAN": -0.16, "RPBE": -0.16, "PBEsol": -0.14}], "agreement": {"margin": 0.1, "all methods": {"on_each_member's_sign": {"agree": 2, "disagree": 0}, "on_each_pair's_order": {"agree": 1, "disagree": 0}}, "RPBE against r²SCAN": {"on_each_member's_sign": {"agree": 2, "disagree": 0}, "on_each_pair's_order": {"agree": 1, "disagree": 0}, "mean_difference": 0.005, "mean_absolute_difference_as_percent_of_the_mean_size": 1.8, "mean_absolute_difference_in_changes_between_members_as_percent_of_their_mean_size": 4.3}, "PBEsol against r²SCAN": {"on_each_member's_sign": {"agree": 2, "disagree": 0}, "on_each_pair's_order": {"agree": 1, "disagree": 0}, "mean_difference": 0.02, "mean_absolute_difference_as_percent_of_the_mean_size": 7.3, "mean_absolute_difference_in_changes_between_members_as_percent_of_their_mean_size": 0.0}}}]}